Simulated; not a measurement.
{"formula": "Ca6Cu2Au", "space_group": "Immm", "property": "orbital make-up of the electronic states", "method": {"name": "r²SCAN, with Löwdin's projections of the states", "program": "our DFT code", "known_error": "In our tests on 61 crystals, our DFT code and VASP agreed within 0.05 eV on a centre and 1 point on a share nine times in ten, but another choice of orbitals often changes a share by 10 to 60% of itself, and typically moves a centre by 0.1 eV, or by 0.3 for an early metal's d and 0.7 for a metal's p."}, "notes": ["Our DFT code projects the states on free atoms' orbitals, made orthogonal by Löwdin's method, and our own script averages over energy, so counts and shares are approximate.", "A shell's centre is the mean energy of the middle 80% of its filled states, over all its element's atoms, and its marks are the means around their 10% and 90% points. Its count includes its share of the bonds, so a formally empty shell has one too.", "Energies are from the Fermi level, and states are counted down to −12 eV. A shell may have gaps between its marks, so its centre is a mean and needn't be a level. Weight in a distant band can pull a mark far out, and the centre too.", "Densities of states are of both spins, and are converged to about 5%, except beside narrow peaks and in dips. Those at the Fermi level are averaged over about 0.1 eV, so beside a steep edge they take in its tail.", "The empty d shell of Ca is projected on for the shares, and not for the counts.", "The d shell of Ca is wide enough to take in part of the neighbours' states, so its weight at the Fermi level can be too high.", "These states are calculated without spin–orbit coupling, which would split Au 5d."], "caution": "Some of these results are doubtful; see the notes after them.", "structure": {"cell": {"a": 9.775, "b": 10.064, "c": 10.471}, "sites": [["Ca", "8l", 0, 0.3084, 0.24], ["Ca", "8m", 0.1998, 0, 0.1726], ["Ca", "8n", 0.2739, 0.3228, 0], ["Cu", "4g", 0, 0.1266, 0], ["Cu", "4i", 0, 0, 0.3864], ["Au", "2b", 0, 0.5, 0.5], ["Au", "2d", 0.5, 0, 0.5]], "relaxed_in": "r²SCAN", "starting_structure": "a calculated one from the Alexandria database"}, "values": {"filled_shells": {"Cu 3d": {"electrons_per_atom": 9.9, "centre_eV": -3.11, "lower_mark_eV": -3.5, "upper_mark_eV": -2.6}, "Au 5d": {"electrons_per_atom": 9.9, "centre_eV": -4.43, "lower_mark_eV": -4.6, "upper_mark_eV": -4.2}}, "states_at_the_fermi_level_per_eV_per_atom": 0.8, "mean_states_per_eV_per_atom_in_ranges_from_the_fermi_level": {"−1.5 to 0 eV": 0.45, "−0.3 to 0 eV": 0.62, "0 to 0.3 eV": 1.0, "0 to 1.5 eV": 0.86}, "shares_at_the_fermi_level_percent": {"Ca 3d": 58, "Cu 3d": 1, "Au 5d": 1, "the rest": 40}, "states_at_the_fermi_level_per_eV_per_atom_of_its_element": {"Ca 3d": 0.7, "Cu 3d": 0.053, "Au 5d": 0.036}}, "ground_state": {"method": "r²SCAN", "program": "our DFT code", "energy_above_hull_meV_per_atom": 73, "magnetic_order": "none"}, "notes_on_the_results": {"notes": ["Within 1.5 eV of the Fermi level the density of states, per eV and atom and averaged over about 0.1 eV, is highest (1.18) at +0.60 eV. It stays above half of that from −0.28 to +1.08 eV. Within 1.5 eV of the Fermi level it is lowest (0.22) at −1.30 eV.", "The rest of the states lies in shells that aren't named, such as most elements' outer s, or in no orbital, as between the atoms. At the Fermi level it is so large that the named shells are a poor description. Most metals' empty p shells aren't projected on, so their neighbours' counts and shares take in part of that weight."]}, "run_times": {"this_property": ["Our DFT code, r²SCAN single point with density of states, 2 runs (18 atoms, 5×5×5 k-mesh, 10×10×10 k-mesh for the density of states): 1.8 to 2.7 min each on 16 vCPUs (Intel Xeon).", "Of these, the runs added for the analysis of the shells (methods run: r²SCAN) used 29 vCPU-minutes.", "Of these, the runs added for the analysis of the Fermi level (methods run: r²SCAN) used 43 vCPU-minutes.", "A calculation may also rest on runs that weren't added for it."]}}